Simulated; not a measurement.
{"formula": "CsLiFe2Br8", "space_group": "C2/m", "property": "orbital make-up of the electronic states", "method": {"name": "r²SCAN+U+rVV10 (U = 2.5 eV on Fe), with Löwdin's projections of the states", "program": "our DFT code", "known_error": "In our tests on eleven compounds of Cr to Ni, VASP's U, which acts on other orbitals than our DFT code's, gave the d states 1 to 9 points more of the valence edge, in one made the lowest empty state another band's, and moved the d states' centre up by up to 0.4 eV and the anion's p down by up to 0.6 in the five where those were compared, while another choice of orbitals often changes a share by 10 to 60% of itself."}, "notes": ["Our DFT code projects the states on free atoms' orbitals, made orthogonal by Löwdin's method, and our own script averages over energy, so counts and shares are approximate.", "A shell's centre is the mean energy of the middle 80% of its filled states, over all its element's atoms, and its marks are the means around their 10% and 90% points. Its count includes its share of the bonds, so a formally empty shell has one too.", "Energies are from the valence-band top, and states are counted down to −12 eV, or −17 for Cs 5p and Br 4p. A shell may have gaps between its marks, so its centre is a mean and needn't be a level. Weight in a distant band can pull a mark far out, and the centre too.", "The U lowers the filled states of the shell that it acts on and raises the empty ones, so these figures depend on its size.", "The shares of the highest filled and the lowest empty state are means over any states that are degenerate with them. Those within 0.3 eV can differ, since a flatter band nearby can outweigh that state.", "The rest of the states lies in shells that aren't named, such as most elements' outer s, or in no orbital, as between the atoms. Most metals' empty p shells aren't projected on, so their neighbours' counts and shares take in part of that weight.", "The empty d shell of Cs isn't projected on, so the other atoms' shares take in part of that weight.", "These states are calculated without spin–orbit coupling, which would split Br 4p and Cs 5p.", "The remaining notes are on the crystal's structure and ground state.", "In our tests on five chlorides and bromides, the gap in r²SCAN with a U was up to 1.5 eV too narrow.", "r²SCAN+U+rVV10 can choose the wrong magnetic order, or give one to a crystal that really has none."], "values": {"filled_shells": {"Cs 5p": {"electrons_per_atom": 6.0, "centre_eV": -6.75, "lower_mark_eV": -6.8, "upper_mark_eV": -6.7}, "Fe 3d": {"electrons_per_atom": 5.9, "centre_eV": -5.52, "lower_mark_eV": -6.2, "upper_mark_eV": -1.5}, "Br 4p": {"electrons_per_atom": 5.5, "centre_eV": -1.46, "lower_mark_eV": -3.1, "upper_mark_eV": -0.4}}, "shares_within_0.3_eV_of_the_valence_band_top_percent": {"Br 4p": 95, "Fe 3d": 4, "the rest": 1}, "shares_within_0.3_eV_of_the_conduction_band_bottom_percent": {"Fe 3d": 77, "Br 4p": 20, "the rest": 3}, "shares_of_the_highest_filled_state_percent": {"Br 4p": 92, "Fe 3d": 8, "the rest": 1}, "shares_of_the_lowest_empty_state_percent": {"Fe 3d": 76, "Br 4p": 21, "the rest": 3}}, "structure": {"cell": {"a": 10.819, "b": 7.568, "c": 9.953, "beta": 102.07}, "sites": [["Cs", "2a", 0, 0, 0], ["Li", "2c", 0, 0, 0.5], ["Fe", "4i", 0.4027, 0, 0.7047], ["Br", "4i", 0.2469, 0, 0.5029], ["Br", "4i", 0.3259, 0, 0.9092], ["Br", "8j", 0.037, 0.2525, 0.7052]], "relaxed_in": "r²SCAN+U+rVV10 (U = 2.5 eV on Fe)", "starting_structure": "a calculated one from the Alexandria database"}, "ground_state": {"method": "r²SCAN+U+rVV10", "program": "our DFT code", "energy_above_hull_meV_per_atom": 37, "magnetic_order": "antiferromagnetic"}, "notes_on_the_results": {"notes": ["The highest energy at which Cs 5p holds most of the states is −6.68 eV, and the next band begins 0.50 eV above that."]}, "run_times": {"this_property": ["Our DFT code, r²SCAN+U+rVV10 single point with density of states (24 atoms, 36 k-points, 270-point k-mesh for the density of states, spin-polarised): 3.7 min on 16 vCPUs (Intel Xeon)."]}}